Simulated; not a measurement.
{"formula": "Sc3ZrSn2", "space_group": "P-4m2", "property": "plasma frequency and Fermi velocity", "method": {"name": "r²SCAN", "program": "The DFT code and BoltzTraP2 26.3.1", "known_error": "In our tests on 28 metals, its plasma frequencies missed the measured ones by 13% in the median and were mostly too high, most of all in the magnets Fe and FeSn, at 1.7 and 2.6 times the measured."}, "notes": ["BoltzTraP2 interpolated the bands from 335 irreducible k-points. The sums over the Fermi surface are at 300 K, without spin–orbit coupling. The plasma frequency is Drude's, unscreened. All electrons are taken to have one mean free path λ, which isn't calculated. Correlations that make electrons heavier are left out.", "These are the figures of the magnetic order that is given, and can change much with that order.", "The remaining notes are on the crystal's structure and ground state.", "r²SCAN can give a metal moments that are too large, or that the real one lacks, and can choose the wrong order."], "caution": "Some of these results are doubtful; see the notes after them.", "structure": {"cell": {"a": 4.257, "c": 7.885}, "sites": [["Sc", "1a", 0, 0, 0], ["Sc", "2g", 0, 0.5, 0.3379], ["Zr", "1b", 0.5, 0.5, 0], ["Sn", "2g", 0, 0.5, 0.7186]], "relaxed_in": "r²SCAN", "starting_structure": "a calculated one from the Alexandria database"}, "values": {"plasma_frequency_eV": 1.35, "rms_fermi_velocity_1e5_m_per_s": 2.46, "resistivity_times_mean_free_path_1e-16_ohm_m2": 69.4, "lowest_plasma_frequency_eV": 1.28, "highest_plasma_frequency_eV": 1.39, "resistivity_times_mean_free_path_along_best_axis_1e-16_ohm_m2": 65.4, "resistivity_times_mean_free_path_along_worst_axis_1e-16_ohm_m2": 79.3}, "ground_state": {"method": "r²SCAN", "program": "dft", "energy_above_hull_meV_per_atom": 28, "magnetic_order": "antiferromagnetic"}, "notes_on_the_results": {"notes": ["The plasma frequency is 1.39 eV in the ab plane and 1.28 along c, with a root mean square of 1.35. On their own k-mesh, these sums have 0.28 states per eV and atom at the Fermi level.", "The resistivity times λ is 65.4 × 10⁻¹⁶ Ω m² in the ab plane and 79.3 along c, with a harmonic mean of 69.4.", "In this method it has few carriers, whose number rests on a slight overlap of the bands, so these figures are only rough."]}, "run_times": {"this_property": ["r²SCAN single point with band energies, 5 runs (12 atoms, 400 k-points, spin-polarised): from 53 s (bands at 56 k-points) to 2.2 min (bands at 320 k-points) on 16 vCPUs (AMD EPYC), summing to 7.6 min.", "BoltzTraP2, band interpolation and Boltzmann transport, 3 runs (12 atoms, 12 bands): from 5 s (56 irreducible k-points) to 6 s (335 irreducible k-points) on 4 vCPUs (AMD EPYC), summing to 17 s.", "Together these used 2.1 vCPU-hours."]}}